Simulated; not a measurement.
{"formula": "MgRh2Zn3", "space_group": "P2_1/m", "property": "relaxed structure and formation energy", "method": {"name": "r²SCAN", "program": "dft", "known_error": "On alloys and other crystals with few anions or none in our tests, it missed measured formation enthalpies by 0.05 eV per atom and volumes by 1.5% on average. Its competing phases and elements may have used any of our builds. Put on one zero, their energies agreed within 0.13 meV per atom in nine of ten, but about one magnetic run in fifty ended in another state."}, "notes": ["A learned potential took the relaxation's first steps, and DFT finished it. No distortion of lower symmetry was looked for, except any that an order of spins or orbitals brings, so the crystal may be unstable against one.", "In our tests the cohesive energies of 22 transition metals missed by 0.4 eV per atom on average, and a compound carries its elements' errors in proportion.", "The states at the Fermi level are averaged over about 0.1 eV.", "A label such as Rh1 counts that element's sites, in the structure's order.", "The formation energy is relative to hcp Mg, fcc Rh and hcp Zn.", "Our list of phases has no other structure of this formula, so none was compared."], "structure": {"cell": {"a": 5.218, "b": 4.066, "c": 7.968, "beta": 93.67}, "sites": [["Mg", "2e", 0.1164, 0.25, 0.2795], ["Rh", "2e", 0.1596, 0.25, 0.6185], ["Rh", "2e", 0.644, 0.25, 0.8838], ["Zn", "2e", 0.1505, 0.25, 0.9399], ["Zn", "2e", 0.6155, 0.25, 0.2158], ["Zn", "2e", 0.6507, 0.25, 0.5488]], "relaxed_in": "r²SCAN", "before_relaxation": {"source": "a calculated one from the Alexandria database", "space_group": "P2_1/m", "cell": {"a": 5.315, "b": 4.077, "c": 8.072, "beta": 92.82}, "sites": [["Mg", "2e", 0.1178, 0.25, 0.2778], ["Rh", "2e", 0.1563, 0.25, 0.6167], ["Rh", "2e", 0.6424, 0.25, 0.8842], ["Zn", "2e", 0.1478, 0.25, 0.9388], ["Zn", "2e", 0.6182, 0.25, 0.2183], ["Zn", "2e", 0.6489, 0.25, 0.5518]]}}, "values": {"formation_energy_eV_per_atom": -0.424, "energy_above_hull_meV_per_atom": 23, "cohesive_energy_eV_per_atom": 3.26, "band_gap_eV": 0.0, "states_at_fermi_level_per_eV_per_atom": 0.38, "unenhanced_sommerfeld_coefficient_mJ_per_K2_per_mol_of_atoms": 0.9, "density_g_per_cm3": 8.39, "volume_Å3_per_atom": 14.06, "magnetic_order": "none", "dimensions_of_bonding": 3, "is_polar": false, "nearest_neighbours_Å": {"Rh–Zn": 2.54, "Mg–Zn": 2.63, "Zn–Zn": 2.65}, "neighbours": {"Mg": "7 Zn at 2.63 to 2.97 Å and 5 Rh (2 at 2.65, 1 at 2.70 and 2 at 2.76 Å)", "Rh1": "7 Zn (1 at 2.56, 5 at 2.66 and 1 at 2.68 Å) and 3 Mg (2 at 2.65 and 1 at 2.70 Å)", "Rh2": "8 Zn at 2.54 to 2.67 Å and 2 Mg at 2.76 Å", "Zn1": "5 Rh at 2.56 to 2.66 Å, 4 Zn (2 at 2.71 and 2 at 2.78 Å) and 3 Mg (1 at 2.72 and 2 at 2.97 Å)", "Zn2": "5 Rh (2 at 2.54 and 3 at 2.66 Å), 2 Mg at 2.63 and 2.68 Å and 3 Zn (1 at 2.65 and 2 at 2.71 Å)", "Zn3": "3 Zn (1 at 2.65 and 2 at 2.66 Å), 5 Rh (3 at 2.66, 1 at 2.67 and 1 at 2.68 Å) and 2 Mg at 2.70 Å"}, "shortest_distances_of_other_pairs_Å": {"Rh–Rh": 3.17}, "lowest_mixture_of_other_formulas": [{"formula": "MgRh5Zn6", "space_group": "Immm", "share_of_atoms": 0.667, "formation_energy_eV_per_atom": -0.472, "structure_is_from": "Alexandria"}, {"formula": "Mg2RhZn3", "space_group": "R-3m", "share_of_atoms": 0.333, "formation_energy_eV_per_atom": -0.399, "structure_is_from": "Alexandria"}], "energy_above_that_mixture_meV_per_atom": 23}, "notes_on_the_results": {"notes": ["The hull is built from a list of measured and predicted phases of these elements, in the same method. Most of those were relaxed by a learned potential and then loosely by DFT, which in a few left the potential's cell as it was. Where a further search of such a phase's structure and magnetic order ended lower and lowers the hull, that result counts.", "The relaxed crystal is itself among the listed phases, one from Alexandria.", "No lower state came from starting with parallel spins."]}, "run_times": {"relaxation_and_ground_state": ["The learned potential PET-MAD, first guess at the structure, which DFT may not use (12 atoms): 15 s on 4 vCPUs (AMD EPYC).", "r²SCAN single point, 2 runs (12 atoms): 15 s (180 k-points, light settings) and 17 s (60 k-points, spin-polarised) on 4 vCPUs (AMD EPYC).", "r²SCAN single point, 3 runs (12 atoms): from 6 s (180 k-points, spin-polarised, light settings) to 13 s (480 k-points) on 16 vCPUs (AMD EPYC), summing to 27 s.", "r²SCAN relaxation, 2 runs (12 atoms): 16 s (224 k-points, 6 steps) and 22 s (480 k-points, 5 steps) on 16 vCPUs (AMD EPYC).", "r²SCAN single point with band energies (12 atoms, 280 k-points, bands at 366 k-points): 16 s on 16 vCPUs (AMD EPYC).", "Together these used 25 vCPU-minutes."]}}